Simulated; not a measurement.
{"title": "Later ligand exchange, on Si(100)-(2×1), with one OH and one H on each dimer, and every OH on the same side of the row: first AlCl₃ monomer binds at O–H and loses Cl as HCl; and in this step the grafted group loses Cl as HCl to another O–H", "sort": "later ligand exchange", "process": "Steps of this sort occur in a precursor's half-cycle of atomic layer deposition. These molecules and this surface are one of many combinations that were calculated for comparison, and need not be a working process.", "equation": "O–H* + O–AlCl₂* → (O)₂AlCl* + HCl", "notation": "A star marks what is bound to the surface. The atoms before a grafted atom count the surface's hydrogens that its ligands have taken, and it may be bonded to more.", "surface": "Si(100)-(2×1), with one OH and one H on each dimer, and every OH on the same side of the row, carrying the product of O–H* + AlCl₃ → O–AlCl₂* + HCl. Its Al atom is bonded to one O and one OH of the face's own", "molecules": ["AlCl₃, aluminium trichloride", "HCl, hydrogen chloride"], "series": [{"series": "on several surfaces: first AlCl₃ monomer binds at X–H and loses Cl as HCl; and in this step the grafted group loses Cl as HCl to another X–H", "what_changes": "the surface", "here": "Si(100)-(2×1), with one OH and one H on each dimer, and every OH on the same side of the row"}, {"series": "on Si(100)-(2×1), with one OH and one H on each dimer, and every OH on the same side of the row: first MCl₃ binds at O–H and loses Cl as HCl; and in this step the grafted group loses Cl as HCl to another O–H", "what_changes": "the central atom M", "here": "Al"}, {"series": "on Si(100)-(2×1), with one OH and one H on each dimer, and every OH on the same side of the row: first AlL₃ binds at O–H and loses L as HL; and in this step the grafted group loses L as HL to another O–H", "what_changes": "the ligand L", "here": "Cl"}, {"series": "on Si(100)-(2×1), with one OH and one H on each dimer, and every OH on the same side of the row: AlCl₃ monomer loses one Cl after another, the first as it arrives from the gas", "what_changes": "the number of ligands already lost", "here": 1}], "method": {"slab": "The slab was cut from the bulk crystal, with 7 atomic layers and an H-capped back. The lowest 2 layers and their H are held. The best arrangements from annealing with the learned potential PET-MAD-S were at most 0.01 eV lower in DFT. The cell has r²SCAN+rVV10's own lattice constants. For this record DFT relaxed all but the 32 held atoms of the slab's 86 (AlSi₅₆H₂₃O₄Cl₂), in a periodic cell of 10.87 by 10.87 Å at 90° (1.18 nm²) that is 25 Å high.", "dft": "Plane-wave PAW DFT in our DFT code, with a cutoff of 540 eV (around which the plane waves fade out), a 2×2 mesh of k-points shifted from Γ by 0.5 and 0.5 of a step, Gaussian smearing of 0.01 eV and a dipole correction. Each gas is one molecule in a box, at the same cutoff. Structures were converged on r²SCAN+rVV10's own forces, to 0.03 eV/Å unless a doubt says otherwise, by our optimiser, in which a learned potential only chooses the next point. Each energy is then a single point with a search for lower electronic states, magnetic ones included. The values in HSE06-D3(BJ), rev-vdW-DF2, RPBE and ωB97M-V are such single points on r²SCAN+rVV10's structures, and not those methods' own minima or saddles. RPBE has no dispersion term, so can put a state that dispersion binds, as it does a large adsorbed molecule, far too high.", "search": "Paths were searched with the potential PET-MAD (PET-MAD-S 1.6, learned from r²SCAN without spin), with D3(BJ) added. From 2 choices of reacting atoms it relaxed 224 poses with the bonds half made, tried to climb from 9 of them to saddles, and drove the bonds from 20 other starts, and found 25 paths, repeats included. A second learned potential made 123 further searches for saddles. The path that is given began as the second potential's proposal. 7 of the lowest paths were then tried in DFT. The record gives one that runs downhill from the gas if there is one, and otherwise the lowest, preferring those without side reactions. Each saddle has a negative curvature in DFT, and was followed down on both sides. A lower path, or another reaction altogether, may exist.", "clusters": "A value “on a cluster” is the slab's in ωB97M-V, plus the named method's less ωB97M-V's on H5AlCl2O2Si, which is cut from each structure around the reacting atoms, with H on its 4 cut bonds. A gas is its own cluster. Those runs are our DFT code's, all-electron and scalar-relativistic, with the functionals in x2c-TZVPPall with added diffuse functions, and with no counterpoise correction. CCSD(T) is on restricted Hartree–Fock orbitals, with a frozen core and frozen natural orbitals, in x2c-TZVPPall, and MP2 adds the step to x2c-QZVPPall with diffuse functions, without extrapolating. Whatever the cluster leaves out, such as most of a molecule's binding by dispersion, stays the hybrid's. As a test of the cut, the change from r²SCAN+rVV10 to ωB97M-V in the barrier differs by 0.02 eV between cluster and slab, or 2% of that value.", "zero_point_terms": "They are harmonic, from the vibrations of 7 atoms at and around the reacting bonds, with all the others held. Each is for r²SCAN+rVV10's own states, and needn't suit a method whose value is between others.", "warnings": "The optimiser's points go through the program's interface for dynamics, which can warn of a trajectory's energy whenever the search jumps to an unrelated structure. A real change of electronic state at a given structure shows against its single point, and is then listed as a doubt."}, "known_errors": ["This sort of step missed our check against measurements. Against 4 measured apparent activation energies, of silanes with silica's OH and of water with Al–CH₃, with zero-point terms added, r²SCAN+rVV10 was off by 0.27 eV on average (31% of their mean size), and too low in 2. On the same structures the error was 0.26 eV (30%) in HSE06-D3(BJ), 0.28 eV (33%) in rev-vdW-DF2, 0.48 eV (56%) in RPBE. Of 5 differences over 0.3 eV between those cases, r²SCAN+rVV10 had the right sign in 3, and was off by 0.45 eV (55%) on average. One reference was measured in supercritical CO₂, and one is our slope through two measured rates. No barrier of a metal precursor, or on a nitride, was checked. As a rough test of energies, one molecule's ligand exchanges in r²SCAN+rVV10 released this share of a whole cycle's measured heat, which includes the film's condensation: 72% for Al₂O₃.", "In 97 random steps of this kind, searched with one potential, a second search with twice the tries found a path more than 0.1 eV lower, or one with no barrier, in 16, where barriers averaged 0.9 eV. Three slower ones hadn't ended, and neither search can find a mechanism that wasn't among its routes.", "On our structures, mostly of non-metals, VASP's single points repeated 133 of r²SCAN+rVV10's barriers to 0.008 eV on average (1% of their mean size), and 159 reaction energies to 0.012 eV (1%). A finer k-mesh moved such values by under 0.01 eV on average (under 1%), and by 0.17 eV at most.", "Energies are electronic ones, extrapolated to no smearing, with no zero-point, thermal or entropy terms and no spin–orbit coupling. They hold for this slab and coverage, and the slab's size wasn't varied for this case."], "reacting_bonds": {"site_and_mechanism": "at an OH bonded to one Al and one Si, with that group's own hydrogen", "bonds_to_form": ["H74–Cl86"], "bonds_to_break": ["O73–H74"], "bonds_free_to_break_or_stay": ["Al84–Cl86"]}, "outcome": "One saddle was found on the path. The path's largest rise is from the surface before the step to the products apart.", "values": [{"quantity": "barrier", "definition": "The energy of the saddle less that of the surface before the step.", "eV": {"r²SCAN+rVV10": 1.05, "CCSD(T) on a cluster": 1.11, "HSE06-D3(BJ)": 1.1, "rev-vdW-DF2": 0.97, "RPBE": 0.99, "ωB97M-V": 1.13}, "agreement": "The slab's 4 methods with dispersion span 0.16 eV, or 15% of r²SCAN+rVV10's value.", "zero_point_term_to_add_eV": {"r²SCAN+rVV10": -0.11}}, {"quantity": "reverse barrier", "definition": "The energy of the saddle less that of the path's end.", "eV": {"r²SCAN+rVV10": 0.11, "CCSD(T) on a cluster": 0.07, "HSE06-D3(BJ)": 0.09, "rev-vdW-DF2": 0.1, "RPBE": 0.1, "ωB97M-V": 0.07}, "agreement": "The slab's 4 methods with dispersion span 0.04 eV, or 36% of r²SCAN+rVV10's value.", "zero_point_term_to_add_eV": {"r²SCAN+rVV10": -0.02}}, {"quantity": "largest rise", "definition": "Each method's own largest rise from one state to a later one, between the reactants and the products, among the states that it calculated. In r²SCAN+rVV10 it's from the surface before the step to the products apart.", "eV": {"r²SCAN+rVV10": 1.57, "CCSD(T) on a cluster": 1.53, "HSE06-D3(BJ)": 1.61, "rev-vdW-DF2": 1.41, "RPBE": 1.07, "ωB97M-V": 1.58}, "agreement": "The slab's 4 methods with dispersion span 0.20 eV, or 13% of r²SCAN+rVV10's value.", "zero_point_term_to_add_eV": {"r²SCAN+rVV10": -0.14}}, {"quantity": "reaction energy", "definition": "The energy of the products apart less that of the surface before the step. It's negative where the step releases energy. The surface after was relaxed from this path's end, and may not be in its lowest form.", "eV": {"r²SCAN+rVV10": 1.57, "CCSD(T) on a cluster": 1.53, "HSE06-D3(BJ)": 1.61, "rev-vdW-DF2": 1.41, "RPBE": 1.07, "ωB97M-V": 1.58}, "agreement": "The slab's 4 methods with dispersion agree on the sign, and span 0.20 eV, or 13% of r²SCAN+rVV10's value. RPBE, without dispersion, has the same sign as r²SCAN+rVV10.", "zero_point_term_to_add_eV": {"r²SCAN+rVV10": -0.14}}, {"quantity": "reaction energy before anything leaves", "definition": "The energy of the path's end less that of the surface before the step.", "eV": {"r²SCAN+rVV10": 0.93, "CCSD(T) on a cluster": 1.05, "HSE06-D3(BJ)": 1.01, "rev-vdW-DF2": 0.87, "RPBE": 0.89, "ωB97M-V": 1.06}, "agreement": "The slab's 4 methods with dispersion agree on the sign, and span 0.19 eV, or 20% of r²SCAN+rVV10's value. RPBE, without dispersion, has the same sign as r²SCAN+rVV10.", "zero_point_term_to_add_eV": {"r²SCAN+rVV10": -0.09}}, {"quantity": "desorption energy of what leaves", "definition": "The energy of the products apart less that of the path's end. It includes the surface's relaxation afterwards, and no barrier to it was searched for.", "eV": {"r²SCAN+rVV10": 0.64, "CCSD(T) on a cluster": 0.49, "HSE06-D3(BJ)": 0.61, "rev-vdW-DF2": 0.54, "RPBE": 0.18, "ωB97M-V": 0.52}, "agreement": "The slab's 4 methods with dispersion agree on the sign, and span 0.12 eV, or 19% of r²SCAN+rVV10's value. RPBE, without dispersion, has the same sign as r²SCAN+rVV10.", "zero_point_term_to_add_eV": {"r²SCAN+rVV10": -0.05}}], "rate_constants": {"about": "log₁₀ of rates in s⁻¹ over one saddle at one site, by harmonic transition-state theory. Each takes its method's energies, and r²SCAN+rVV10's quantum vibrations of the atoms that the zero-point terms cover, with those under 50 cm⁻¹ raised to that. The spread is that of the methods with dispersion. It isn't the whole error, since tunnelling, other paths, anharmonic motion and the other atoms' entropy are left out. None is given where a barrier is too low for the theory, or from a molecule that the method binds by under 3kT. They haven't been checked against measurements, and aren't rates of growth or etching.", "tables": [{"of": "From the surface before the step over the saddle. The products lie above this saddle, so the whole step can be far slower.", "rates": [{"celsius": 100, "log10_per_second": {"r²SCAN+rVV10": 0.0, "CCSD(T) on a cluster": -0.9, "HSE06-D3(BJ)": -0.6, "rev-vdW-DF2": 1.1, "RPBE": 0.8, "ωB97M-V": -1.0}, "spread_in_decades": 2.1}, {"celsius": 200, "log10_per_second": {"r²SCAN+rVV10": 2.7, "CCSD(T) on a cluster": 2.0, "HSE06-D3(BJ)": 2.2, "rev-vdW-DF2": 3.6, "RPBE": 3.3, "ωB97M-V": 1.9}, "spread_in_decades": 1.7}, {"celsius": 300, "log10_per_second": {"r²SCAN+rVV10": 4.5, "CCSD(T) on a cluster": 3.9, "HSE06-D3(BJ)": 4.1, "rev-vdW-DF2": 5.2, "RPBE": 5.0, "ωB97M-V": 3.8}, "spread_in_decades": 1.4}, {"celsius": 400, "log10_per_second": {"r²SCAN+rVV10": 5.8, "CCSD(T) on a cluster": 5.3, "HSE06-D3(BJ)": 5.4, "rev-vdW-DF2": 6.3, "RPBE": 6.2, "ωB97M-V": 5.2}, "spread_in_decades": 1.1}]}, {"of": "Backwards from the path's end over the saddle. The molecule can desorb instead, so this doesn't rank gases by how readily they react.", "rates": [{"celsius": 100, "log10_per_second": {"r²SCAN+rVV10": 11.6, "CCSD(T) on a cluster": null, "HSE06-D3(BJ)": 11.9, "rev-vdW-DF2": 11.8, "RPBE": 11.8, "ωB97M-V": null}}, {"celsius": 200, "log10_per_second": {"r²SCAN+rVV10": 11.9, "CCSD(T) on a cluster": null, "HSE06-D3(BJ)": null, "rev-vdW-DF2": 12.1, "RPBE": 12.0, "ωB97M-V": null}}, {"celsius": 300, "log10_per_second": {"r²SCAN+rVV10": 12.1, "CCSD(T) on a cluster": null, "HSE06-D3(BJ)": null, "rev-vdW-DF2": null, "RPBE": null, "ωB97M-V": null}}]}]}, "notes": ["A separate search over sites and conformers found no product of this equation alone that lies more than 0.05 eV below this path's."], "states": {"about": "All of these are r²SCAN+rVV10's, unless a key names another method. An atom's number is its place in the cell, and a bonded neighbour is any atom within about 1.3 times the sum of the covalent radii, which at a saddle can be a mere contact. Energies count from the surface before the step, with any arriving gas far away. An imaginary wavenumber is from DFT's curvature along a direction that the optimiser's model gave, so its size is a lower limit. Stiff vibrations are the harmonic ones above 1300 cm⁻¹, of the atoms around the reacting bonds alone. Bader's charges are left out where their basins were doubtful, and on a slab with covalent bonds between like atoms, where their signs can mislead. Löwdin's are on another scale, and are too positive by the electrons that their orbitals miss, as their mean shows. A slab's gap and edges are those of the whole thin slab at its k-points, surface states and underside included, so they aren't the material's own. Those points omit Γ, so they can overstate even the slab's gap, and serve only to compare states. Where a molecule has no bound empty level, its LUMO is a state of its box. The dipole is the whole cell's, and is positive where its positive end is on top.", "in_order": [{"state": "the surface before the step", "is": "a minimum", "energy_eV": 0.0, "lengths_Å": {"H74–Cl86": 2.92, "O73–H74": 0.97, "Al84–Cl86": 2.11}, "stiff_vibrations_per_cm": [3718], "bonded_neighbours_Å": {"O73": "H74 0.97, Si49 1.76, Al84 1.92", "H74": "O73 0.97", "Al84": "O83 1.72, O73 1.92, Cl85 2.11, Cl86 2.11", "Cl86": "Al84 2.11"}, "loewdin_charges_e": {"O73": -0.69, "H74": 0.45, "Al84": 1.14, "Cl86": -0.35, "mean of all atoms": 0.04}, "gap_eV": {"r²SCAN+rVV10": 1.53, "HSE06-D3(BJ)": 1.97}, "band_edges_from_the_vacuum_eV": {"r²SCAN+rVV10": {"highest_filled": -5.82, "lowest_empty": -4.29}, "HSE06-D3(BJ)": {"highest_filled": -6.12, "lowest_empty": -4.15}}, "dipole_e_Å": -0.37}, {"state": "the path's start", "is": "a minimum", "energy_eV": 0.0, "lengths_Å": {"H74–Cl86": 2.95, "O73–H74": 0.97, "Al84–Cl86": 2.11}}, {"state": "the saddle", "is": "a saddle", "energy_eV": 1.05, "lengths_Å": {"H74–Cl86": 1.33, "O73–H74": 1.81, "Al84–Cl86": 2.45}, "angles_deg": {"O73–H74–Cl86": 128, "Al84–Cl86–H74": 68}, "imaginary_wavenumber_per_cm": 172, "stiff_vibrations_per_cm": [2382], "bonded_neighbours_Å": {"O73": "Si49 1.67, Al84 1.74", "H74": "Cl86 1.33", "Al84": "O83 1.71, O73 1.74, Cl85 2.09, Cl86 2.45", "Cl86": "H74 1.33, Al84 2.45"}, "loewdin_charges_e": {"O73": -0.84, "H74": 0.3, "Al84": 1.21, "Cl86": -0.05, "mean of all atoms": 0.04}, "gap_eV": {"r²SCAN+rVV10": 1.53, "HSE06-D3(BJ)": 1.97}, "dipole_e_Å": 0.18}, {"state": "the path's end", "is": "a minimum", "energy_eV": 0.93, "lengths_Å": {"H74–Cl86": 1.34, "O73–H74": 2.89, "Al84–Cl86": 2.45}, "stiff_vibrations_per_cm": [2207], "bonded_neighbours_Å": {"O73": "Si49 1.64, Al84 1.72", "H74": "Cl86 1.34", "Al84": "O73 1.72, O83 1.72, Cl85 2.09, Cl86 2.45", "Cl86": "H74 1.34, Al84 2.45"}, "loewdin_charges_e": {"O73": -0.84, "H74": 0.26, "Al84": 1.21, "Cl86": -0.02, "mean of all atoms": 0.04}, "gap_eV": {"r²SCAN+rVV10": 1.52, "HSE06-D3(BJ)": 1.96}, "dipole_e_Å": -0.05}, {"state": "the surface after the step", "is": "a minimum", "bonded_neighbours_Å": {"O73": "Si49 1.66, Al84 1.69", "Al84": "O73 1.69, O83 1.70, Cl85 2.07"}, "loewdin_charges_e": {"O73": -0.83, "Al84": 1.33, "mean of all atoms": 0.04}, "gap_eV": {"r²SCAN+rVV10": 1.53, "HSE06-D3(BJ)": 1.97}, "band_edges_from_the_vacuum_eV": {"r²SCAN+rVV10": {"highest_filled": -5.23, "lowest_empty": -3.7}, "HSE06-D3(BJ)": {"highest_filled": -5.51, "lowest_empty": -3.54}}, "dipole_e_Å": 0.01}, {"state": "the leaving gas", "is": "a molecule of HCl", "lengths_Å": {"H74–Cl86": 1.28}, "stiff_vibrations_per_cm": [2970], "bonded_neighbours_Å": {"H74": "Cl86 1.28", "Cl86": "H74 1.28"}, "loewdin_charges_e": {"H74": 0.28, "Cl86": -0.19, "mean of all atoms": 0.05}, "homo_lumo_gap_eV": {"r²SCAN+rVV10": 7.77, "HSE06-D3(BJ)": 8.29}}]}, "structures": {"about": "Positions in Å of the reacting groups and the atoms that hold them, with the vacuum along +z. The slab is periodic in its plane, so two bonded atoms may be printed a cell apart. The minima and saddles are r²SCAN+rVV10's.", "the path's start": "Si49 3.19 4.84 14.83; O73 2.52 5.05 16.45; H74 3.11 5.49 17.07; O83 0.45 2.91 16.46; Al84 1.13 4.16 17.43; Cl85 -0.23 5.72 17.83; Cl86 2.27 3.49 19.07", "the saddle": "Si49 3.16 4.86 14.93; O73 2.52 5.00 16.46; H74 3.29 4.18 17.88; O83 0.38 2.93 16.45; Al84 1.10 4.29 17.18; Cl85 -0.15 5.56 18.28; Cl86 2.72 3.41 18.80", "the path's end": "Si49 3.12 4.90 14.93; O73 2.49 5.05 16.44; H74 4.06 2.79 17.31; O83 0.46 2.91 16.48; Al84 1.41 4.06 17.34; Cl85 0.54 4.85 19.06; Cl86 3.17 2.64 18.29"}, "run_times": ["search for the lowest product with the learned potential PET-MAD and D3(BJ), 2 runs (86 to 88 atoms): 154 to 271 s each on 16 vCPUs (AMD EPYC).", "first guesses at the step's saddles with the learned potential PET-MAD and D3(BJ), 2 runs (86 to 88 atoms): 193 to 317 s each on 16 vCPUs (AMD EPYC, Intel Xeon).", "relaxations with a learned potential, and not DFT, 2 runs (84 to 86 atoms): 9 to 38 s each on one shared H100.", "checks of the proposed structures with the learned potential PET-MAD and D3(BJ), 3 runs (86 to 88 atoms): 35 to 74 s each on 8 vCPUs (AMD EPYC, Intel Xeon).", "r²SCAN+rVV10 relaxation in our DFT code, with the learned potential PET-MAD choosing the steps, 9 runs (84 to 86 atoms): 40 to 232 s each on 16 vCPUs (AMD EPYC, Intel Xeon, Intel Xeon 6975P-C).", "r²SCAN+rVV10 single point in our DFT code, with a search for lower electronic states, 14 runs (84 to 86 atoms): 49 to 234 s each on 16 vCPUs (AMD EPYC, Intel Xeon, Intel Xeon 6975P-C).", "r²SCAN+rVV10 relaxation of a molecule in our DFT code, with the learned potential PET-MAD choosing the steps, 2 runs (2 to 4 atoms): 16 to 31 s each on 8 vCPUs (AMD EPYC, Intel Xeon).", "r²SCAN+rVV10 single point of a molecule in our DFT code, with a search for lower electronic states, 2 runs (2 to 4 atoms): 17 to 31 s each on 8 vCPUs (AMD EPYC, Intel Xeon).", "search for the step's paths with the learned potential PET-MAD and D3(BJ) (86 atoms): 850 s on 16 vCPUs (AMD EPYC).", "searches for saddles and their ends with a learned potential, and not DFT, 3 runs (86 atoms): 4 to 45 s each on one shared H100.", "turning groups about their bonds, with no energies: 2 s on 4 vCPUs (AMD EPYC).", "r²SCAN+rVV10 search for saddles and their ends in our DFT code, with the learned potential PET-MAD choosing the steps (86 atoms): 857 s on 16 vCPUs (AMD EPYC).", "rev-vdW-DF2 single point of a molecule in our DFT code, with a search for lower electronic states (2 atoms): 24 s on 8 vCPUs (Intel Xeon).", "RPBE single point of a molecule in our DFT code, with a search for lower electronic states (2 atoms): 28 s on 8 vCPUs (Intel Xeon).", "HSE06-D3(BJ) single point of a molecule in our DFT code, with a search for lower electronic states (2 atoms): 20 s on 8 vCPUs (AMD EPYC).", "ωB97M-V single point of a molecule in our DFT code, with a search for lower electronic states (2 atoms): 49 s on 8 vCPUs (Intel Xeon).", "rev-vdW-DF2 single point in our DFT code, with a search for lower electronic states (86 atoms): 90 s on 16 vCPUs (Intel Xeon).", "RPBE single point in our DFT code, with a search for lower electronic states (86 atoms): 34 s on 16 vCPUs (AMD EPYC).", "HSE06-D3(BJ) single point in our DFT code, with a search for lower electronic states (86 atoms): 299 s on 16 vCPUs (AMD EPYC).", "ωB97M-V single point in our DFT code, with a search for lower electronic states (86 atoms): 36 s on one H100.", "rev-vdW-DF2 single points on 3 structures in our DFT code, with a search for lower electronic states (86 atoms): 108 s on 16 vCPUs (AMD EPYC).", "RPBE single points on 3 structures in our DFT code, with a search for lower electronic states (86 atoms): 275 s on 16 vCPUs (Intel Xeon).", "HSE06-D3(BJ) single points on 3 structures in our DFT code, with a search for lower electronic states (86 atoms): 44 s on one H100.", "ωB97M-V single points on 3 structures in our DFT code, with a search for lower electronic states (86 atoms): 105 s on one H100.", "r²SCAN+rVV10 force constants by finite differences in our DFT code, 4 runs (84 to 86 atoms): 180 to 553 s each on 16 vCPUs (AMD EPYC, AMD EPYC 9R45, Intel Xeon 6975P-C).", "r²SCAN+rVV10 force constants by finite differences in our DFT code (2 atoms): 70 s on 8 vCPUs (Intel Xeon).", "single points of a molecule or a capped cluster in HSE06-D3(BJ), ωB97M-V, r²SCAN+rVV10, in a triple-zeta basis, in our DFT code, 5 runs (2 to 11 atoms): 6 to 14 s each on 8 vCPUs (AMD EPYC).", "CCSD(T) of a molecule or a capped cluster in a triple-zeta basis, with MP2 in a quadruple-zeta one, in our DFT code, 3 runs (11 atoms): 27 to 58 s each on 16 vCPUs (AMD EPYC 9R45, Intel Xeon).", "CCSD(T) of a molecule or a capped cluster in a triple-zeta basis, with MP2 in a quadruple-zeta one, in our DFT code, 2 runs (2 to 9 atoms): 6 to 40 s each on 8 vCPUs (AMD EPYC)."]}